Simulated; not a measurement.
{"material": "amorphous SiO₂/largely crystalline HfO₂ with an oxide layer of 75% Tb and 25% P", "family": "dipole layers between amorphous silica and largely crystalline hafnia", "design": {"dopant": "Tb", "codopant": "P", "share": 25}, "added_cations_1e14_per_cm2": {"P": 1.81, "Tb": 5.44}, "method": "Learned potentials made this structure. NEP89 quenched the two films, and PET-MAD relaxed them, and then, with every mass set to 25 u, melted the middle of the stack at 5000 K, held it at 3200 K for 4.5 ps, cooled it to 1400 K in 9 ps and then to 100 K, and relaxed it. r²SCAN in our DFT code at 500 eV (PAW, Γ point, dipole correction) then relaxed it for up to 12 steps, towards 0.12 eV/Å. Atoms tagged 0 stayed where the potentials put them, and those tagged 2 moved as one body. The undoped stacks' and crystalline oxides' values were calculated beforehand in our DFT code, with the same PAW files. A threshold shift is the vacuum step of a blank, which is the same stack with a layer of HfO₂, less this stack's. The learned potential is poor for open 4f shells, so it melted Y in place of Tb, and only the DFT relaxation tells the two apart. There Tb is trivalent, with its 4f electrons held in the core, so their levels are left out of the gap. In trials with P alone, no chain of bonds joined the silica to the hafnia in 3 of 16 cells. The shift of such a cell is that of two separate faces with the oxide between them, and not of a bonded gate stack.", "check_against_measurements": "This method missed its check: for six elements, differences between mean shifts were 0.32 V off, where 0.25 was allowed and predicting no change gives 0.44. That supports a large change's direction, and not its size. The other quantities are unchecked. No measured shift was compared for P. No measured shift was compared for Tb.", "limits": "There is no silicon channel, gate metal or fixed charge, and the layer was put at the interface by hand. The potentials have no explicit long-range electrostatics. PET-MAD's energies favour large dipoles more than r²SCAN's do, so it probably exaggerates differences between layers. The slab's free faces can set its gap. The melt's height is fixed by an assumed volume for each oxide, which the added thickness mostly repeats.", "note": "This is one small glass. Its step scatters from glass to glass by 0.6 to 1.2 V, depending on the layer, so only the mean of many is a prediction. A state's shares are as our DFT code divides it among the atoms, and another division would give other shares.", "caution": "Some of these results are doubtful; see the notes after them.", "zero_of_the_shifts": "The blank only adds HfO₂ to HfO₂, which should shift nothing, yet its vacuum step lies 0.26 ± 0.05 V from that of the stack with no layer, for an unknown cause. So the zero of these shifts is unsure by about that much, and those from the blank were mostly more negative than the measured ones.", "threshold_shift_of_all_cells_V": {"mean": -0.314, "standard_error": 0.079, "cells": 126, "mean_from_the_stack_with_no_layer": -0.048}, "r2SCAN": {"vacuum_step_hafnia_less_silica_eV": -1.039, "slab_gap_eV": 3.647, "highest_filled_state_shares": {"O": 0.94, "Si": 0.0, "Hf": 0.04, "Tb": 0.02, "P": 0.0}, "lowest_empty_state_shares": {"O": 0.45, "Si": 0.0, "Hf": 0.55, "Tb": 0.0, "P": 0.0}, "threshold_shift_V": -0.636, "largest_force_left_eV_per_angstrom": 0.078, "dopants": {"P": {"effective_coordination_number": 3.89, "oxygen_bond_angstrom": 1.525, "share_of_its_oxygens_on_Si": 0.43, "share_of_its_oxygens_on_Hf": 0.14}, "Tb": {"effective_coordination_number": 4.87, "oxygen_bond_angstrom": 2.241, "share_of_its_oxygens_on_Si": 0.33, "share_of_its_oxygens_on_Hf": 0.67}}, "Si_O_Si_bridges": 42, "oxygens_on_one_Si": 12, "O_O_bonds": 0}, "structure_from_the_learned_potentials": {"cell_angstrom": [10.5, 10.5, 30.0], "elements": "O O O Si O O O Si Si Si O O O O Si O O O O O O O O O O Si Si O O O Si Si O Si O O Si O O O Si Si Si O Si O O Si O O O O O O O O Si O Si O O Si Si O Si O Si Si O Si O O O Hf O O Hf O O Hf O O O Hf O O Hf Hf Hf O O Hf Hf O O O Hf Hf O O O O O O O Hf O Hf Hf Hf O O O O O O O Hf O O Hf O O Hf O Hf O O O Hf Hf O Hf O O O O O O O O Hf Hf O O O O Tb Tb O Tb Tb O P O P O O Tb O O O O O O Tb", "tags": "1001110110101101100000101001101011100010000010100111001000101100001101112212211111121222211122112122221221111212122211112211211111112121122221211111111111111111111111", "positions_angstrom": [[6.931, 6.396, 12.438], [8.244, 7.063, 5.458], [1.873, 1.411, 7.278], [3.266, 5.18, 11.678], [1.553, 9.937, 16.242], [2.481, 6.138, 10.469], [1.326, 9.439, 7.547], [7.681, 5.255, 11.54], [0.185, 3.071, 9.673], [7.905, 9.722, 8.754], [4.211, 10.434, 14.437], [9.821, 8.393, 6.737], [6.467, 7.854, 14.463], [2.189, 4.064, 12.336], [4.308, 3.884, 6.667], [3.225, 1.383, 12.34], [4.113, 4.106, 10.755], [9.495, 9.501, 9.084], [7.973, 9.884, 5.543], [5.726, 4.216, 5.944], [7.394, 2.097, 5.811], [3.8, 10.243, 7.772], [10.268, 0.096, 12.338], [7.485, 3.846, 7.86], [7.516, 5.61, 9.964], [7.238, 3.66, 6.247], [0.405, 1.994, 7.027], [1.036, 2.092, 13.594], [7.199, 3.799, 11.977], [1.698, 5.361, 8.014], [6.565, 10.198, 11.563], [2.68, 9.256, 8.395], [1.797, 3.395, 9.524], [3.763, 10.401, 12.881], [10.492, 2.399, 11.128], [7.784, 0.582, 7.873], [1.443, 4.853, 6.483], [3.001, 4.612, 5.973], [4.15, 5.78, 12.863], [8.394, 4.509, 5.469], [8.338, 4.94, 8.718], [3.43, 1.327, 7.667], [1.965, 6.646, 8.953], [0.536, 7.417, 9.01], [7.426, 7.772, 13.207], [4.382, 4.26, 8.271], [9.6, 4.287, 9.582], [0.031, 8.687, 8.139], [7.431, 8.528, 7.715], [2.276, 9.606, 9.911], [5.009, 9.982, 11.897], [0.61, 7.066, 12.36], [0.649, 3.451, 6.39], [0.347, 5.81, 5.68], [7.486, 9.095, 12.339], [4.195, 2.248, 6.58], [9.213, 5.822, 5.995], [9.158, 5.789, 7.622], [7.379, 2.456, 12.92], [9.852, 1.128, 6.147], [6.944, 9.881, 10.02], [2.492, 2.645, 13.062], [8.248, 0.815, 6.319], [3.086, 7.684, 8.334], [8.273, 8.459, 6.3], [10.147, 2.132, 8.422], [3.15, 3.655, 15.759], [3.476, 3.458, 9.433], [3.798, 1.894, 9.139], [10.289, 1.659, 12.566], [2.615, 9.278, 12.944], [8.99, 7.379, 13.63], [9.007, 1.163, 22.266], [5.084, 9.999, 22.966], [6.579, 2.658, 14.3], [3.81, 2.857, 24.164], [5.283, 6.32, 22.654], [0.659, 9.859, 20.55], [1.423, 6.336, 20.73], [7.45, 4.155, 20.033], [10.476, 5.422, 14.197], [5.781, 4.691, 18.954], [5.894, 2.718, 20.505], [2.703, 7.882, 23.91], [7.959, 6.007, 19.376], [0.915, 4.533, 22.471], [5.177, 2.786, 22.624], [7.637, 1.12, 23.802], [0.246, 6.529, 22.454], [9.977, 2.105, 16.819], [0.654, 2.499, 20.786], [2.074, 0.833, 20.467], [2.463, 4.536, 23.773], [3.264, 9.837, 24.359], [8.733, 4.033, 21.874], [7.013, 7.097, 21.596], [10.345, 2.731, 22.731], [4.751, 2.959, 18.788], [5.882, 8.268, 23.455], [6.732, 6.107, 24.151], [3.669, 4.44, 22.128], [6.197, 4.505, 22.247], [9.786, 7.633, 18.851], [8.597, 9.641, 23.764], [1.009, 8.477, 23.001], [8.829, 5.998, 17.487], [1.12, 1.221, 18.606], [6.724, 8.694, 16.498], [10.044, 2.636, 18.87], [7.858, 7.741, 23.325], [5.891, 2.757, 17.087], [9.006, 2.79, 24.283], [6.869, 8.86, 18.595], [1.332, 2.866, 24.336], [1.433, 6.291, 24.215], [0.987, 0.874, 22.795], [3.149, 2.483, 20.04], [1.963, 4.314, 20.313], [8.515, 3.932, 18.158], [2.949, 9.843, 19.498], [10.094, 9.97, 22.202], [3.737, 7.91, 22.252], [5.354, 6.995, 16.505], [4.334, 6.156, 18.053], [6.021, 0.177, 24.541], [4.803, 9.24, 19.096], [4.7, 9.509, 16.979], [5.562, 9.717, 20.92], [7.12, 0.062, 15.988], [8.143, 7.98, 19.98], [6.883, 0.737, 20.258], [3.245, 4.597, 18.784], [7.769, 4.433, 23.649], [9.394, 7.907, 21.769], [6.3, 1.058, 22.237], [8.375, 9.908, 20.632], [0.504, 4.323, 18.996], [6.531, 2.872, 24.132], [9.162, 6.166, 23.661], [3.687, 1.06, 22.288], [3.888, 6.148, 24.173], [1.278, 1.251, 16.678], [2.562, 1.256, 23.934], [2.771, 7.422, 17.664], [4.171, 4.792, 16.147], [1.989, 6.708, 14.998], [3.052, 2.36, 16.774], [5.238, 0.986, 16.019], [1.367, 8.044, 19.283], [4.724, 7.309, 19.565], [7.866, 2.949, 16.188], [3.1, 8.593, 15.681], [7.684, 5.07, 15.871], [10.0, 6.365, 13.029], [8.31, 2.173, 19.802], [1.01, 5.678, 15.415], [5.454, 0.846, 18.811], [8.965, 2.292, 13.317], [1.055, 9.102, 11.535], [1.61, 4.25, 15.612], [8.315, 7.618, 16.582], [0.184, 5.941, 16.635], [3.472, 2.945, 14.346], [6.978, 1.194, 11.995], [9.253, 5.404, 12.081], [5.725, 5.659, 14.756]]}, "structure_after_r2SCAN": {"cell_angstrom": [10.5, 10.5, 30.0], "elements": "O O O Si O O O Si Si Si O O O O Si O O O O O O O O O O Si Si O O O Si Si O Si O O Si O O O Si Si Si O Si O O Si O O O O O O O O Si O Si O O Si Si O Si O Si Si O Si O O O Hf O O Hf O O Hf O O O Hf O O Hf Hf Hf O O Hf Hf O O O Hf Hf O O O O O O O Hf O Hf Hf Hf O O O O O O O Hf O O Hf O O Hf O Hf O O O Hf Hf O Hf O O O O O O O O Hf Hf O O O O Tb Tb O Tb Tb O P O P O O Tb O O O O O O Tb", "tags": "1001110110101101100000101001101011100010000010100111001000101100001101112212211111121222211122112122221221111212122211112211211111112121122221211111111111111111111111", "positions_angstrom": [[6.648, 6.735, 12.121], [8.244, 7.063, 5.458], [1.873, 1.411, 7.278], [3.114, 5.204, 11.635], [1.148, 10.409, 15.853], [2.412, 6.157, 10.451], [1.326, 9.439, 7.547], [7.388, 5.507, 11.363], [0.163, 3.091, 9.659], [7.905, 9.722, 8.754], [4.024, 10.607, 14.176], [9.821, 8.393, 6.737], [6.1, 8.084, 14.238], [1.952, 4.17, 12.253], [4.308, 3.884, 6.667], [2.85, 1.504, 12.205], [4.004, 4.111, 10.777], [9.495, 9.501, 9.084], [7.973, 9.884, 5.543], [5.726, 4.216, 5.944], [7.394, 2.097, 5.811], [3.8, 10.243, 7.772], [9.993, 0.211, 12.379], [7.485, 3.846, 7.86], [7.423, 5.763, 9.769], [7.238, 3.66, 6.247], [0.405, 1.994, 7.027], [0.712, 2.256, 13.615], [6.899, 4.049, 11.746], [1.698, 5.361, 8.014], [6.332, 10.41, 11.397], [2.68, 9.256, 8.395], [1.771, 3.395, 9.49], [3.525, 10.543, 12.658], [10.464, 2.404, 11.099], [7.784, 0.582, 7.873], [1.443, 4.853, 6.483], [3.001, 4.612, 5.973], [3.948, 5.859, 12.807], [8.394, 4.509, 5.469], [8.338, 4.94, 8.718], [3.43, 1.327, 7.667], [1.965, 6.646, 8.953], [0.536, 7.417, 9.01], [7.12, 8.024, 13.039], [4.382, 4.26, 8.271], [9.564, 4.296, 9.6], [0.031, 8.687, 8.139], [7.431, 8.528, 7.715], [2.236, 9.652, 9.888], [4.751, 10.191, 11.625], [0.287, 7.272, 12.149], [0.649, 3.451, 6.39], [0.347, 5.81, 5.68], [7.231, 9.445, 12.346], [4.195, 2.248, 6.58], [9.213, 5.822, 5.995], [9.158, 5.789, 7.622], [7.051, 2.689, 12.656], [9.852, 1.128, 6.147], [6.869, 9.898, 9.95], [2.174, 2.75, 12.991], [8.248, 0.815, 6.319], [3.086, 7.684, 8.334], [8.273, 8.459, 6.3], [10.147, 2.132, 8.422], [2.749, 3.944, 15.611], [3.451, 3.454, 9.425], [3.798, 1.894, 9.139], [10.004, 1.782, 12.531], [2.393, 9.393, 12.798], [8.677, 7.594, 13.455], [8.326, 1.582, 21.89], [4.403, 10.418, 22.591], [6.194, 2.883, 13.986], [3.129, 3.276, 23.789], [4.602, 6.739, 22.278], [-0.026, 10.319, 20.164], [0.787, 6.749, 20.393], [6.834, 4.515, 19.657], [10.158, 5.637, 13.98], [5.148, 5.084, 18.625], [5.274, 3.097, 20.132], [2.022, 8.301, 23.535], [7.35, 6.372, 19.033], [0.234, 4.952, 22.096], [4.496, 3.206, 22.248], [6.956, 1.539, 23.427], [-0.435, 6.948, 22.078], [9.438, 2.471, 16.486], [0.01, 2.917, 20.424], [1.442, 1.252, 20.132], [1.782, 4.955, 23.398], [2.583, 10.256, 23.984], [8.061, 4.43, 21.492], [6.361, 7.499, 21.232], [9.664, 3.15, 22.355], [4.104, 3.355, 18.443], [5.202, 8.687, 23.08], [6.051, 6.526, 23.776], [2.988, 4.859, 21.753], [5.517, 4.924, 21.871], [9.205, 7.97, 18.572], [7.916, 10.06, 23.389], [0.328, 8.896, 22.626], [8.399, 6.328, 17.243], [0.568, 1.63, 18.248], [6.224, 9.052, 16.234], [9.455, 2.994, 18.537], [7.177, 8.16, 22.95], [5.38, 3.18, 16.793], [8.325, 3.209, 23.908], [6.258, 9.28, 18.311], [0.651, 3.285, 23.961], [0.753, 6.71, 23.839], [0.306, 1.293, 22.42], [2.511, 2.915, 19.72], [1.31, 4.735, 19.969], [7.94, 4.302, 17.85], [2.336, 10.24, 19.238], [9.414, 10.389, 21.827], [3.056, 8.329, 21.877], [4.841, 7.368, 16.262], [3.776, 6.544, 17.79], [5.34, 0.596, 24.166], [4.146, 9.573, 18.775], [4.19, 9.832, 16.694], [4.904, 10.128, 20.565], [6.65, 0.45, 15.838], [7.514, 8.346, 19.642], [6.229, 1.114, 19.88], [2.59, 5.043, 18.464], [7.088, 4.852, 23.274], [8.73, 8.326, 21.411], [5.619, 1.477, 21.862], [7.711, 10.287, 20.314], [-0.152, 4.736, 18.639], [5.85, 3.291, 23.757], [8.481, 6.585, 23.286], [3.006, 1.479, 21.913], [3.207, 6.567, 23.797], [0.766, 1.688, 16.313], [1.882, 1.675, 23.559], [2.278, 7.914, 17.411], [3.705, 5.134, 15.952], [1.662, 6.931, 14.764], [2.598, 2.722, 16.697], [4.713, 1.323, 15.863], [0.778, 8.475, 18.988], [4.179, 7.659, 19.329], [7.368, 3.221, 15.893], [2.648, 8.935, 15.351], [7.328, 5.387, 15.549], [9.676, 6.586, 12.839], [7.686, 2.504, 19.402], [0.644, 5.952, 15.209], [4.777, 1.237, 18.422], [8.638, 2.499, 13.077], [0.79, 9.294, 11.404], [1.201, 4.502, 15.438], [7.787, 7.938, 16.374], [-0.216, 6.328, 16.366], [3.129, 3.06, 14.294], [6.686, 1.455, 11.669], [8.941, 5.61, 11.919], [5.352, 5.942, 14.626]]}, "notes_on_the_results": {"known_limit": "Where our DFT code holds a lanthanide's 4f shell in the core, it uses pslibrary's PAW files with an added f projector. That projector was set by agreement with VASP, so a repeat in VASP isn't wholly independent. "}, "run_times": ["melt and quench of 2 cells with the learned potential PET-MAD, 64 runs (166 atoms): 2,420 to 5,360 s each on 4 vCPUs (AMD EPYC, Intel Xeon).", "r²SCAN relaxation in our DFT code, 128 runs (166 atoms): 146 to 1,028 s each on 16 vCPUs (AMD EPYC, Intel Xeon).", "HSE06 single point in our DFT code, 4 runs (166 atoms): 544 to 955 s each on 16 vCPUs (AMD EPYC, Intel Xeon)."]}